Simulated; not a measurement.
{"formula": "Li2ZrTeO6", "space_group": "R3", "property": "orbital make-up of the electronic states", "method": {"name": "r²SCAN, with Löwdin's projections of the states", "program": "our DFT code", "known_error": "In our tests on 61 crystals, our DFT code and VASP agreed within 0.05 eV on a centre and 1 point on a share nine times in ten, but another choice of orbitals often changes a share by 10 to 60% of itself, and typically moves a centre by 0.1 eV, or by 0.3 for an early metal's d and 0.7 for a metal's p."}, "notes": ["Our DFT code projects the states on free atoms' orbitals, made orthogonal by Löwdin's method, and our own script averages over energy, so counts and shares are approximate.", "A shell's centre is the mean energy of the middle 80% of its filled states, over all its element's atoms, and its marks are the means around their 10% and 90% points. Its count includes its share of the bonds, so a formally empty shell has one too.", "What a shell has below the lowest energy that is counted, as in the 2s bands of N, O and F, is left out, so its count can be short.", "Energies are from the valence-band top, and states are counted down to −12 eV, or −17 for Te 5s. A shell may have gaps between its marks, so its centre is a mean and needn't be a level. Weight in a distant band can pull a mark far out, and the centre too.", "The shares of the highest filled and the lowest empty state are means over any states that are degenerate with them. Those within 0.3 eV can differ, since a flatter band nearby can outweigh that state.", "The rest of the states lies in shells that aren't named, such as most elements' outer s, or in no orbital, as between the atoms. Most metals' empty p shells aren't projected on, so their neighbours' counts and shares take in part of that weight.", "These states are calculated without spin–orbit coupling, which would split Te 5p.", "The remaining notes are on the crystal's structure and ground state.", "The gap in r²SCAN is typically 20 to 30% too narrow, by our tests."], "caution": "The crystal's structure or ground state is in some doubt; see the notes after the results.", "values": {"filled_shells": {"Zr 4d": {"electrons_per_atom": 1.8, "centre_eV": -2.98, "lower_mark_eV": -5.8, "upper_mark_eV": -0.9}, "Te 5s": {"electrons_per_atom": 0.7, "centre_eV": -8.9, "lower_mark_eV": -9.1, "upper_mark_eV": -8.6}, "Te 5p": {"electrons_per_atom": 1.2, "centre_eV": -5.04, "lower_mark_eV": -5.5, "upper_mark_eV": -3.9}, "O 2p": {"electrons_per_atom": 5.1, "centre_eV": -1.9, "lower_mark_eV": -5.0, "upper_mark_eV": -0.3}}, "shares_within_0.3_eV_of_the_valence_band_top_percent": {"O 2p": 97, "Zr 4d": 2, "the rest": 2}, "shares_within_0.3_eV_of_the_conduction_band_bottom_percent": {"Zr 4d": 38, "O 2p": 27, "Te 5s": 26, "the rest": 9}, "shares_of_the_highest_filled_state_percent": {"O 2p": 98, "the rest": 1}, "shares_of_the_lowest_empty_state_percent": {"Zr 4d": 39, "O 2p": 26, "Te 5s": 26, "the rest": 10}}, "structure": {"cell": {"a": 5.167, "c": 13.898}, "sites": [["Li", "3a", 0, 0, 0], ["Li", "3a", 0, 0, 0.5111], ["Zr", "3a", 0, 0, 0.7254], ["Te", "3a", 0, 0, 0.2211], ["O", "9b", 0.0359, 0.7083, 0.2951], ["O", "9b", 0.048, 0.3608, 0.8025]], "relaxed_in": "r²SCAN", "starting_structure": "a measured one from the Crystallography Open Database"}, "ground_state": {"method": "r²SCAN", "program": "our DFT code", "energy_above_hull_meV_per_atom": 0, "magnetic_order": "none"}, "notes_on_the_results": {"notes": ["The remaining notes are on the crystal's structure and ground state.", "The crystal's relaxation moved far from the starting structure."]}, "run_times": {"this_property": ["Our DFT code, r²SCAN single point with density of states (10 atoms, 6×6×6 k-mesh, 13×13×13 k-mesh for the density of states): 14 s on 16 vCPUs (Intel Xeon)."]}}